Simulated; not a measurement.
{"formula": "Sr3NbO6", "space_group": "P2_1/c", "property": "magnetic moments under pressure", "method": {"name": "r²SCAN, from cells of slightly less and more volume with the shape and atoms relaxed, at 0 K", "program": "dft", "known_error": "In our tests of r²SCAN on three strongly magnetic metals, the net moment's fall with pressure was within 12% of the measured one in two of them, but three times too small in YFe₂, and in 29 crystals whose d ln m/d ln V was 1 or more, another meta-GGA found no magnetic order in half, and typically differed by a factor of two in the rest."}, "notes": ["The remaining notes are on the crystal's structure and ground state.", "Without a U, r²SCAN can turn an insulating oxide or halide with moments into a metal.", "r²SCAN can give a metal moments that are too large, or that the real one lacks, and can choose the wrong order."], "caution": "The crystal's structure or ground state is in some doubt; see the notes after the results.", "values": {"log_moment_slope_with_log_volume": 0.23, "hydrostatic_bulk_modulus_GPa": 105}, "structure": {"cell": {"a": 5.885, "b": 6.162, "c": 10.211, "beta": 124.61}, "sites": [["Sr", "2a", 0, 0, 0], ["Sr", "4e", 0.2222, 0.0544, 0.7414], ["Nb", "2d", 0.5, 0, 0.5], ["O", "4e", 0.1797, 0.1767, 0.4521], ["O", "4e", 0.258, 0.7353, 0.4289], ["O", "4e", 0.3923, 0.054, 0.2791]], "relaxed_in": "r²SCAN", "starting_structure": "a calculated one from the Alexandria database"}, "ground_state": {"method": "r²SCAN", "program": "dft", "energy_above_hull_meV_per_atom": 93, "magnetic_order": "ferromagnetic", "kind_of_order_is_decided_in_this_method": false}, "notes_on_the_results": {"notes": ["With 2% less and more volume (steps of 0.02 in ln V), and the shape and atoms relaxed, in the same magnetic order, the pressure changes by +2.19 and −2.00 GPa, which is a bulk modulus of 105 GPa. Each 1% of volume changes a by 0.28%, b by 0.29% and c by 0.41%, and the angles too.", "The integral of the spin density's size, which is 0.13 μB per atom, changes by −0.46% when squeezed and by +0.46% when stretched, so d ln m/d ln V is 0.23. The net moment doesn't change.", "The remaining notes are on the crystal's structure and ground state.", "The magnetic order is undecided, since the lowest states are too close to rank with confidence."]}, "run_times": {"this_property": ["r²SCAN relaxation in a fixed cell, 7 runs (20 atoms, 294 k-points, spin-polarised): from 42 s (1 step) to 80 s (4 steps) on 16 vCPUs (AMD EPYC), summing to 7.5 min."]}}